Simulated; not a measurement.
{"formula": "La3Y2Rh2", "space_group": "C2/m", "property": "orbital make-up of the electronic states", "method": {"name": "r²SCAN, with Löwdin's projections of the states", "program": "our DFT code", "known_error": "In our tests on 61 crystals, our DFT code and VASP agreed within 0.05 eV on a centre and 1 point on a share nine times in ten, but another choice of orbitals often changes a share by 10 to 60% of itself, and typically moves a centre by 0.1 eV, or by 0.3 for an early metal's d and 0.7 for a metal's p."}, "notes": ["Our DFT code projects the states on free atoms' orbitals, made orthogonal by Löwdin's method, and our own script averages over energy, so counts and shares are approximate.", "A shell's centre is the mean energy of the middle 80% of its filled states, over all its element's atoms, and its marks are the means around their 10% and 90% points. Its count includes its share of the bonds, so a formally empty shell has one too.", "Energies are from the Fermi level, and states are counted down to −12 eV, or −17 for La 5d and Y 4d. A shell may have gaps between its marks, so its centre is a mean and needn't be a level. Weight in a distant band can pull a mark far out, and the centre too.", "Densities of states are of both spins, and are converged to about 5%, except beside narrow peaks and in dips. Those at the Fermi level are averaged over about 0.1 eV, so beside a steep edge they take in its tail.", "The rest of the states lies in shells that aren't named, such as most elements' outer s, or in no orbital, as between the atoms. Most metals' empty p shells aren't projected on, so their neighbours' counts and shares take in part of that weight.", "The d shells of La and Y are wide enough to take in part of the neighbours' states, so their weight in the filled states and at the Fermi level can be too high.", "The f shell of La is empty in the free atom, so its count is mixed in from other states, and its weight in the filled states and at the Fermi level depends much on the projection."], "values": {"filled_shells": {"La 5d": {"electrons_per_atom": 2.3, "centre_eV": -1.75, "lower_mark_eV": -3.2, "upper_mark_eV": -0.3}, "La 4f": {"electrons_per_atom": 0.2, "centre_eV": -1.8, "lower_mark_eV": -3.0, "upper_mark_eV": -0.2}, "Y 4d": {"electrons_per_atom": 1.8, "centre_eV": -1.54, "lower_mark_eV": -3.1, "upper_mark_eV": -0.2}, "Rh 4d": {"electrons_per_atom": 8.3, "centre_eV": -2.68, "lower_mark_eV": -3.2, "upper_mark_eV": -2.0}}, "states_at_the_fermi_level_per_eV_per_atom": 0.89, "mean_states_per_eV_per_atom_in_ranges_from_the_fermi_level": {"−1.5 to 0 eV": 0.74, "−0.3 to 0 eV": 0.77, "0 to 0.3 eV": 1.05, "0 to 1.5 eV": 1.32}, "shares_at_the_fermi_level_percent": {"La 5d": 45, "Y 4d": 30, "Rh 4d": 6, "La 4f": 5, "the rest": 15}, "states_at_the_fermi_level_per_eV_per_atom_of_its_element": {"La 5d": 0.92, "La 4f": 0.1, "Y 4d": 0.93, "Rh 4d": 0.19}}, "structure": {"cell": {"a": 12.471, "b": 3.93, "c": 9.207, "beta": 115.63}, "sites": [["La", "2a", 0, 0, 0], ["La", "4i", 0.1114, 0, 0.4223], ["Y", "4i", 0.3224, 0, 0.1871], ["Rh", "4i", 0.314, 0, 0.7489]], "relaxed_in": "r²SCAN", "starting_structure": "a calculated one from the Alexandria database"}, "ground_state": {"method": "r²SCAN", "program": "our DFT code", "energy_above_hull_meV_per_atom": 53, "magnetic_order": "none"}, "notes_on_the_results": {"notes": ["Within 1.5 eV of the Fermi level the density of states, per eV and atom and averaged over about 0.1 eV, is highest (1.61) at the upper end of that range. Within 1.5 eV of the Fermi level it is lowest (0.60) at −0.40 eV."]}, "run_times": {"this_property": ["Our DFT code, r²SCAN single point with density of states (7 atoms, 10×10×10 k-mesh, 18×18×18 k-mesh for the density of states): 2.3 min on 16 vCPUs (AMD EPYC)."]}}